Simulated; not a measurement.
{"formula": "RbK2In3Br6", "space_group": "C2/m", "property": "relaxed structure and formation energy", "method": {"name": "r²SCAN+rVV10", "program": "dft"}, "notes": ["A learned potential took the relaxation's first steps, and DFT finished it. No distortion of lower symmetry was looked for, except any that an order of spins or orbitals brings, so the crystal may be unstable against one.", "The hull is built from a list of measured and predicted phases of these elements, in the same method. Most of those were relaxed by a learned potential and then loosely by DFT, which in a few left the potential's cell as it was.", "A label such as In1 counts that element's sites, in the structure's order.", "The formation energy is relative to bcc Rb, bcc K, fcc In and solid Br₂.", "Our list of phases has no other structure of this formula, so none was compared.", "The gap of a halide in r²SCAN+rVV10 is typically 25 to 35% too narrow, by our tests."], "structure": {"cell": {"a": 20.391, "b": 4.663, "c": 9.387, "beta": 103.05}, "sites": [["Rb", "2a", 0, 0, 0], ["K", "4i", 0.3317, 0, 0.6602], ["In", "2c", 0, 0, 0.5], ["In", "4i", 0.3331, 0, 0.1664], ["Br", "4i", 0.1686, 0, 0.5864], ["Br", "4i", 0.1733, 0, 0.0967], ["Br", "4i", 0.4941, 0, 0.7408]], "relaxed_in": "r²SCAN+rVV10", "before_relaxation": {"source": "a calculated one from the Alexandria database", "space_group": "C2/m", "cell": {"a": 20.802, "b": 4.783, "c": 9.537, "beta": 102.87}, "sites": [["Rb", "2a", 0, 0, 0], ["K", "4i", 0.3316, 0, 0.6619], ["In", "2c", 0, 0, 0.5], ["In", "4i", 0.3316, 0, 0.1663], ["Br", "4i", 0.1666, 0, 0.5835], ["Br", "4i", 0.171, 0, 0.0937], ["Br", "4i", 0.4958, 0, 0.7369]]}}, "values": {"formation_energy_eV_per_atom": -1.313, "energy_above_hull_meV_per_atom": 53, "cohesive_energy_eV_per_atom": 2.94, "band_gap_eV": 2.85, "gap_is_direct": false, "least_direct_gap_eV": 2.88, "density_g_per_cm3": 3.77, "volume_Å3_per_atom": 36.23, "magnetic_order": "none", "dimensions_of_bonding": 3, "is_polar": false, "nearest_neighbours_Å": {"In–Br": 3.18, "K–Br": 3.23, "Rb–Br": 3.35}, "neighbours": {"Rb": "6 Br (4 at 3.35 and 2 at 3.44 Å) [RbBr₆ octahedron, angles 87 to 93°]", "K": "6 Br (1 at 3.23, 1 at 3.24 and 4 at 3.28 Å) [KBr₆ octahedron]", "In1": "6 Br (4 at 3.27 and 2 at 3.35 Å) [InBr₆ octahedron]", "In2": "6 Br at 3.18 to 3.43 Å [InBr₆ octahedron]", "Br1": "3 K (1 at 3.24 and 2 at 3.28 Å) and 3 In (2 at 3.30 and 1 at 3.35 Å)", "Br2": "3 In (1 at 3.18 and 2 at 3.38 Å), 2 K at 3.28 Å and 1 Rb at 3.44 Å", "Br3": "1 K at 3.23 Å, 3 In (2 at 3.27 and 1 at 3.43 Å) and 2 Rb at 3.35 Å"}, "lowest_mixture_of_other_formulas": [{"formula": "RbInBr3", "space_group": "P-3", "share_of_atoms": 0.417, "formation_energy_eV_per_atom": -1.4, "structure_is_by_analogy": true}, {"formula": "KBr", "space_group": "Fm-3m", "share_of_atoms": 0.333, "formation_energy_eV_per_atom": -1.979, "structure_is_from": "the Materials Project"}, {"formula": "InBr", "space_group": "Cmcm", "share_of_atoms": 0.167, "formation_energy_eV_per_atom": -0.741, "structure_is_from": "the Materials Project"}, {"formula": "In", "share_of_atoms": 0.083}], "energy_above_that_mixture_meV_per_atom": 53}, "notes_on_the_results": {"notes": ["Through its 6 Br, each In shares edges with 6 In. That count leaves out Rb and K.", "No moments survive from a start with parallel spins.", "The band gap is indirect, from the zone-boundary point k = (0.5, 0.5, −0.5) to the zone-boundary point k = (1, 0, −0.5). The least direct gap lies at the zone-boundary point k = (1, 0, −0.5). Here k is in the reciprocal axes of the conventional cell."], "on_the_method": {"known_error": "On compounds with a large volume per atom in our tests, it missed measured formation enthalpies by 0.06 eV per atom and volumes by 1.7% on average. Its competing phases and elements may have used any of our builds. Put on one zero, their energies agreed within 0.13 meV per atom in nine of ten, but about one magnetic run in fifty ended in another state."}}, "run_times": {"relaxation_and_ground_state": ["The learned potential PET-MAD, first guess at the structure, which DFT may not use (12 atoms): 14 s on 4 vCPUs (AMD EPYC).", "r²SCAN+rVV10 single point (12 atoms, 25 k-points, spin-polarised): 18 s on 4 vCPUs (Intel Xeon).", "r²SCAN+rVV10 relaxation, 2 runs (12 atoms): 9 s (25 k-points, 6 steps) and 20 s (96 k-points, 2 steps) on 16 vCPUs (Intel Xeon).", "r²SCAN+rVV10 single point with band energies, 2 runs (12 atoms, 25 k-points): 4 s (bands at 46 k-points) and 13 s (bands at 63 k-points) on 16 vCPUs.", "r²SCAN+rVV10 single point with band energies (12 atoms, 25 k-points, bands at 15 k-points): 14 s on 4 vCPUs (Intel Xeon).", "Together these used 15 vCPU-minutes."]}}